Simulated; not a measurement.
{"material": "amorphous Si₅₀B₃₉Ge₁₁ oxide", "nominal_atomic_percent": {"B": 13.9, "Ge": 3.92, "O": 64.35, "Si": 17.83}, "how_its_cells_were_made": "The learned potential PET-MAD-S 1.6 cooled 6 melts of about 101 atoms (starting temperature 4000 to 4400 K) at 110 to 120 K/ps, with its pressure corrected to DFT's, to 45% of their starting temperature, and then to 300 K in a few ps. VASP, in r²SCAN+rVV10 without spin, then relaxed each glass's atoms and volume at 0 K. Springs kept the hot anions from pairing. So fast a quench leaves more disorder than a real glass has, and the composition may really crystallise or unmix.", "caution": "Some of these results are doubtful; see the notes after them.", "cells": 6, "density": {"method": "The volume that VASP's r²SCAN+rVV10 gave after the learned potential's quench.", "known_error": "It was 4% from the measured density (root mean square) in 45 oxide glasses and dense films.", "caution": "Some of these results are doubtful; see the notes after them.", "g_per_cm3": 2.32, "notes_on_the_results": {"caution": ["In cell 5, 10% of the volume lies over 2.2 Å from any atom, where another cell of this glass has 3%. Such holes can put the density, the conductivity and the dielectric constants far under a dense film's."]}}, "thermal_conductivity": {"method": "Calculated by the harmonic theory of Allen and Feldman, in r²SCAN+rVV10 without spin, by our plane-wave PAW DFT code. That relaxed each cell's atoms again at its volume, to 0.003 eV/Å, and found its force constants by perturbation theory, at 500 eV and Γ. They were interpolated to 4×4×4 wavevectors, with the long-ranged forces of the Born charges. A mode's diffusivity sums its couplings to the others by the heat flux, and we gave that sum's delta function a Gaussian's standard deviation of 1.6 to 1.7 meV, which is four spacings of the lower half of the modes. The modes have Bose–Einstein statistics, and the structure is frozen at every temperature. Anharmonicity, the long free paths of sound waves, any electrons' heat and a film's interfaces are left out.", "known_error": "It usually reads low, and it failed its check on films. For about 55 bulk oxide glasses at room temperature, it gave a median 0.8 of the measured value, and 0.65 to 1.1 for eight in ten. About a quarter of those were measured as diffusivities, which we multiplied by our own heat capacities. For 19 oxide and nitride films the median was 0.8 too, but that range was 0.5 to 1.6, and it predicted the changes between one laboratory's films no better than assuming none. In–Zn and In–Ga–Zn oxides read 0.45 to 0.75, and no oxide of Hf or Zr could be checked. Other temperatures are nearly unchecked, and the cold values can be much lower still, as Si₃N₄'s was at 100 K.", "numerical_tests": "In tests on three to fourteen oxide cells each, other k-points, a higher cutoff or HSE06 moved the value at 300 K by under 2%. Twice the atoms moved Al₂O₃'s by 2%, and SiO₂'s by −1 ± 8%. VASP's force constants, with our own sum, agreed within 3% in two cells.", "cautions": ["Some of these results are doubtful; see the notes after them."], "at_300_k_w_per_m_k": 0.683, "its_standard_error_over_the_cells": 0.03, "by_cell_at_300_k_w_per_m_k": {"1": 0.736, "2": 0.72, "3": 0.636, "4": 0.763, "5": 0.601, "6": 0.642}, "thermal_diffusivity_at_300_k_mm2_per_s": 0.407, "by_temperature_w_per_m_k": {"100 K": 0.371, "150 K": 0.491, "200 K": 0.574, "250 K": 0.636, "300 K": 0.683, "400 K": 0.752, "500 K": 0.799, "600 K": 0.831}, "notes_on_the_results": {"cautions": ["In cell 4, some interpolated modes away from Γ are imaginary, and are left out."]}}, "minimum_thermal_conductivity": {"method": "Cahill and Pohl's formula, for comparison, with the speeds of sound from Voigt's averages of VASP's r²SCAN+rVV10 elastic constants. For those a learned potential proposed how the ions follow a strain.", "known_error": "For about 75 oxides and nitrides, the value at 300 K was a median 1.0 times the measured one, and 0.7 to 1.6 for eight in ten. Such cells' Young's moduli average about a fifth under the measured ones, so the speeds are probably a tenth low.", "longitudinal_and_transverse_speeds_km_per_s": [4.92, 2.83], "at_300_k_w_per_m_k": 0.91, "at_high_temperature_w_per_m_k": 1.0}, "thermodynamics": {"method": "Our harmonic sums over the same r²SCAN+rVV10 modes of our DFT code, at constant volume.", "known_error": "They weren't checked against measurements. They leave out anharmonicity, expansion, the glass transition and the configurational entropy.", "heat_capacity_j_per_g_k": {"100 K": 0.277, "150 K": 0.415, "200 K": 0.533, "250 K": 0.636, "300 K": 0.724, "400 K": 0.863, "500 K": 0.962, "600 K": 1.03}, "vibrational_entropy_at_300_k_j_per_k_and_mole_of_atoms": 14.4, "zero_point_energy_mev_per_atom": 111.0}, "vibrations": {"method": "Our sums over the same harmonic r²SCAN+rVV10 modes and Allen–Feldman diffusivities of our DFT code, with the cells pooled. A participation ratio is 1 where all atoms share a mode's energy equally.", "known_error": "They weren't checked against measurements. In four cells of various glasses, VASP's wavenumbers agreed within about 5 cm⁻¹ (root mean square). So small a cell describes the lowest band poorly, and overstates a localised mode's participation ratio.", "columns": ["per cent of the modes", "their mean diffusivity in mm²/s", "per cent of the conductivity at 300 K", "their mean participation ratio at Γ", "per cent of the infrared intensity at Γ, by the Born charges of every cell"], "by_wavenumber_per_cm": {"0 to 100": [7.7, 0.727, 23.7, 0.43, 0.0], "100 to 200": [11.6, 0.589, 28.3, 0.42, 0.2], "200 to 300": [10.6, 0.443, 18.1, 0.41, 1.1], "300 to 400": [10.5, 0.336, 12.1, 0.39, 2.8], "400 to 500": [9.1, 0.254, 6.9, 0.37, 4.9], "500 to 600": [6.1, 0.2, 3.1, 0.32, 3.2], "600 to 700": [8.0, 0.191, 3.1, 0.24, 3.8], "700 to 800": [6.2, 0.191, 1.9, 0.26, 3.4], "800 to 900": [4.6, 0.103, 0.6, 0.16, 4.1], "900 to 1000": [5.0, 0.093, 0.4, 0.13, 9.6], "1000 to 1100": [5.3, 0.146, 0.5, 0.12, 17.5], "1100 to 1200": [5.2, 0.169, 0.5, 0.14, 13.0], "1200 to 1300": [2.2, 0.104, 0.1, 0.07, 8.6], "1300 to 1400": [4.6, 0.28, 0.4, 0.12, 19.2], "1400 to 1500": [3.0, 0.319, 0.2, 0.12, 7.6], "1500 to 1600": [0.2, 0.185, 0.0, 0.06, 0.7], "2000 to 2100": [0.1, 0.005, 0.0, 0.02, 0.2]}}, "dielectric_response": {"method": "Perturbation theory in r²SCAN+rVV10 by our DFT code, on a shifted 2×2×2 mesh, with the ions' part from the harmonic modes at Γ. One soft mode can dominate that part in a cell, so these are medians over every cell.", "known_error": "These weren't themselves checked against measurements. In 356 oxide cells both constants were a median 2% above those of a method in VASP, whose static constant erred by about 25% against measured oxides. That one was 1.6 to 1.8 times too high for five of nine films with much La or Zr, and only 0.4 to 0.6 of the four highest measured constants, those of Nb₂O₅, SrTa₂O₆, LaLuO₃ and a bismuth borate.", "electronic_dielectric_constant": 2.24, "static_dielectric_constant": 3.94, "mean_born_charges_e": {"B": 2.25, "Ge": 3.14, "O": -1.59, "Si": 3.28}}, "notes_on_the_results": {"caution": ["In these cells, as last relaxed in r²SCAN+rVV10 by our DFT code, boron has only two neighbours within 2 Å at 1 of 84 sites. The learned potential's fast quench often leaves such atoms, which a real glass needn't have. In r²SCAN+rVV10, cells with them typically have a harmonic mode at 1,800 to 2,100 cm⁻¹, which cells without them lack."]}, "run_times": ["r²SCAN+rVV10 relaxation, perturbation theory with a field and Allen–Feldman sums in our DFT code, 6 runs (101 atoms): 413 to 795 s each on 16 vCPUs (AMD EPYC)."]}